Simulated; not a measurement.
{"formula": "Cs3La2NpSe6", "space_group": "C2/m", "property": "electric field gradients and quadrupole couplings", "method": {"name": "r²SCAN+rVV10", "program": "dft", "known_error": "In our tests on 74 crystals, none a known magnet or with a U, 83 quadrupole couplings lay typically 10% from the measured ones, but small ones can be far off, and in four salts with nearly degenerate d orbitals Fe's Mössbauer splittings were mostly 1.6 to 3 times too large."}, "notes": ["The gradients are for atoms at rest. Vzz is the tensor's principal value of largest size. A coupling is the size of eQVzz/h, for the isotope's tabulated quadrupole moment Q (Stone, IAEA, INDC(NDS)-0833, 2021). A site's number counts its element's sites in the structure's order.", "Spin–orbit coupling is left out, which can move the gradients at and beside Np. In our tests it moved some heavy elements' by next to nothing, and Bi's in Bi₂Se₃ by over half.", "The remaining notes are on the crystal's structure and ground state.", "A partly filled 5f shell has several states in r²SCAN, and a calculation can end in one that is up to 0.1 eV per atom above the lowest, with another gap and another ranking of the magnetic orders.", "The ground state's moments on neptunium are the spins alone, without the orbital moments that spin–orbit coupling brings. The real moments on neptunium, and their order, may be quite different, or they may vanish.", "r²SCAN puts the filled 5f levels of neptunium too high and the empty ones too low, so the real gap may be much wider than r²SCAN's.", "With spin–orbit coupling a gap in r²SCAN+rVV10 is usually too narrow, so it needn't be nearer the real one than the gap without.", "r²SCAN+rVV10 can choose the wrong magnetic order, or give one to a crystal that really has none."], "caution": "The crystal's structure or ground state is in some doubt; see the notes after the results.", "values": {"sites": {"Cs1": {"Vzz_1e21_V_per_m2": -12.0, "asymmetry": 0.01, "isotope": "133Cs", "quadrupole_coupling_size_MHz": 0.998, "highest_NQR_line_MHz": 0.214}, "Cs2": {"Vzz_1e21_V_per_m2": -12.0, "asymmetry": 0.01, "isotope": "133Cs", "quadrupole_coupling_size_MHz": 0.991, "highest_NQR_line_MHz": 0.212}, "La": {"Vzz_1e21_V_per_m2": 4.78, "asymmetry": 0.04, "Vzz_axis": "at 58° to its shortest bond (to Se)", "isotope": "139La", "quadrupole_coupling_size_MHz": 23.8, "highest_NQR_line_MHz": 5.1}, "Np": {"Vzz_1e21_V_per_m2": null}, "Se1": {"Vzz_1e21_V_per_m2": 0.98, "asymmetry": 0.45}, "Se2": {"Vzz_1e21_V_per_m2": 0.93, "asymmetry": 0.41}}}, "structure": {"cell": {"a": 7.653, "b": 13.255, "c": 8.703, "beta": 107.02}, "sites": [["Cs", "2a", 0, 0, 0], ["Cs", "4g", 0, 0.3319, 0], ["La", "4h", 0, 0.1664, 0.5], ["Np", "2d", 0, 0.5, 0.5], ["Se", "4i", 0.2362, 0, 0.6928], ["Se", "8j", 0.2281, 0.3361, 0.692]], "relaxed_in": "r²SCAN+rVV10", "starting_structure": "a calculated one from the Alexandria database"}, "ground_state": {"method": "r²SCAN+rVV10", "program": "dft", "energy_above_hull_meV_per_atom": 1, "magnetic_order": "antiferromagnetic"}, "notes_on_the_results": {"notes": ["In 10²¹ V/m², Vzz comes out as +10.3 (asymmetry 0.23) at Np. That isn't given as a value, since the f shell may be partly filled, and this calculation can't be relied on for which of its orbitals are filled.", "The gradients are those of the magnetic state, whose order, uneven filling of the orbitals or slight distortion can give a site a gradient or an asymmetry that the structure's symmetry forbids. Where it makes a site's atoms differ, the largest is given. Vzz runs from +0.35 to +0.93 at Se2. An NQR line leaves out the hyperfine field of that order, which would split it.", "The remaining notes are on the crystal's structure and ground state.", "The ground state's band edges weren't searched for again with spin–orbit coupling, so its gap with that may be too wide."]}, "run_times": {"this_property": ["r²SCAN+rVV10 single point with electric field gradients (24 atoms, 64 k-points, spin-polarised): 10 min on 32 vCPUs (Intel Xeon)."]}}